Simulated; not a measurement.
{"formula": "FeV2S4", "space_group": "C2/m", "property": "surface energy and work function", "of": {"face": "(1 1 0)", "termination": "S, with V at 0.34 Å beneath it as cut"}, "method": {"name": "r²SCAN on a slab", "program": "dft", "known_error": "In our r²SCAN tests on four faces of Fe and Ni, work functions were 0.25 to 1.0 eV too low, and Fe's mean surface energy matched measurement; other magnets' are untested."}, "notes": ["The slab was started in the crystal's magnetic order, and no other was tried at the face.", "The surface stress is rough: in our test on one face of a metal, it went from 0.8 to 1.9 N/m with the mesh and the thickness.", "The moments are sizes, for each element's outermost atoms, however deep those lie. Each is within a sphere whose radius is about 0.4 of its atom's shortest bond, so a change in that bond at the face changes the value by that alone.", "The cut breaks 11.4 V–S (2.37 to 2.51 Å), 5.7 Fe–S (2.50 Å) and 2.8 V–V (3.09 Å) bonds per nm², for the two new faces together.", "The slab is bare and stoichiometric. A learned potential (PET-OMat) chose its cut and starting positions, from which r²SCAN relaxed it. A reconstruction may have been missed, and no other thickness was tried.", "The remaining notes are on the crystal's structure and ground state.", "r²SCAN can give a metal moments that are too large, or that the real one lacks, and can choose the wrong order."], "caution": "The crystal's structure or ground state is in some doubt; see the notes after the results.", "values": {"surface_energy_J_per_m2": 0.69, "work_function_eV": 5.26, "tensile_surface_stress_averaged_over_directions_N_per_m": 0.8, "outer_atoms_move_out_from_slab_middle_A": {"S": 0.13}, "moment_within_spheres_of_topmost_atoms_μB": {"V": 1.11, "Fe": 3.29}, "their_moment_within_spheres_in_the_crystal_μB": {"V": 1.63, "Fe": 3.34}}, "structure": {"cell": {"a": 12.675, "b": 3.466, "c": 5.897, "beta": 115.96}, "sites": [["Fe", "2a", 0, 0, 0], ["V", "4i", 0.2594, 0, 0.2923], ["S", "4i", 0.119, 0, 0.454], ["S", "4i", 0.3621, 0, 0.0195]], "relaxed_in": "r²SCAN", "starting_structure": "a calculated one from the Materials Project", "slab": {"atoms": 28, "thickness_A": 13.3, "surface_cell": {"a": 5.9, "b": 6.57, "gamma": 115.0}}}, "ground_state": {"method": "r²SCAN", "program": "dft", "energy_above_hull_meV_per_atom": 26, "magnetic_order": "ferrimagnetic"}, "notes_on_the_results": {"notes": ["The remaining notes are on the crystal's structure and ground state.", "The ground state's bands, in r²SCAN, touch or overlap only slightly, and that functional can close a real gap."]}, "run_times": {"this_property": ["The learned potential PET-OMat, first guess at the structure, which DFT may not use (7 atoms): 11 s on 4 vCPUs (Intel Xeon).", "The learned potential PET-OMat, screening and relaxations of candidate slabs, 3 runs (at most 96 atoms): from 36 s (1 face) to 2.3 min (15 faces) on 16 vCPUs, summing to 3.6 min.", "r²SCAN relaxation in a fixed cell, 3 runs (spin-polarised, cell with vacuum): from 38 s (14 atoms, 66 k-points, 5 steps) to 1.9 min (28 atoms, 42 k-points, 7 steps) on 16 vCPUs (AMD EPYC), summing to 4.2 min.", "r²SCAN single point, 6 runs (spin-polarised): from 35 s (14 atoms, 144 k-points, cell with vacuum) to 2.1 min (28 atoms, 90 k-points, cell with vacuum) on 16 vCPUs (AMD EPYC), summing to 7.5 min.", "Together these used 4.1 vCPU-hours.", "These runs were for 3 cuts of its faces together."]}}